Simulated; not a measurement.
{"formula": "C12H10N2S2Sn", "space_group": "P-1", "property": "orbital make-up of the electronic states", "method": {"name": "r²SCAN+rVV10, with Löwdin's projections of the states", "program": "our DFT code", "known_error": "In our tests on 61 crystals, our DFT code and VASP agreed within 0.05 eV on a centre and 1 point on a share nine times in ten, but another choice of orbitals often changes a share by 10 to 60% of itself, and typically moves a centre by 0.1 eV, or by 0.3 for an early metal's d and 0.7 for a metal's p."}, "notes": ["Our DFT code projects the states on free atoms' orbitals, made orthogonal by Löwdin's method, and our own script averages over energy, so counts and shares are approximate.", "A shell's centre is the mean energy of the middle 80% of its filled states, over all its element's atoms, and its marks are the means around their 10% and 90% points. Its count includes its share of the bonds, so a formally empty shell has one too.", "What a shell has below the lowest energy that is counted, as in the 2s bands of N, O and F, is left out, so its count can be short.", "Energies are from the valence-band top, and states are counted down to −12 eV, or −17 for Sn 5s. A shell may have gaps between its marks, so its centre is a mean and needn't be a level. Weight in a distant band can pull a mark far out, and the centre too.", "The shares of the highest filled and the lowest empty state are means over any states that are degenerate with them. Those within 0.3 eV can differ, since a flatter band nearby can outweigh that state.", "The rest of the states lies in shells that aren't named, such as most elements' outer s, or in no orbital, as between the atoms.", "These states are calculated without spin–orbit coupling, which would split Sn 5p.", "The remaining notes are on the crystal's structure and ground state.", "In a crystal of molecules, the gap in r²SCAN+rVV10 was typically 35 to 45% narrower than by G₀W₀ in our tests."], "structure": {"cell": {"a": 8.843, "b": 9.154, "c": 9.422, "alpha": 63.1, "beta": 66.73, "gamma": 70.46}, "sites": [["N", "2i", 0.147, 0.4473, 0.027], ["N", "2i", 0.3184, 0.417, 0.2151], ["H", "2i", 0.0119, 0.7893, 0.5286], ["H", "2i", 0.0529, 0.1977, 0.6954], ["H", "2i", 0.1597, 1.02, 0.3277], ["H", "2i", 0.1588, 0.9009, 0.7354], ["H", "2i", 0.2844, 0.1333, 0.05], ["H", "2i", 0.3237, 0.7198, 0.9336], ["H", "2i", 0.3796, 0.8371, 0.0965], ["H", "2i", 0.4073, 0.2473, 0.4976], ["H", "2i", 0.4468, 0.5224, 0.7037], ["H", "2i", 0.4521, 1.0036, 0.3143], ["Sn", "2i", 0.0757, 0.4513, 0.8179], ["C", "2i", 0.1276, 0.1205, 0.7809], ["C", "2i", 0.1392, 0.7805, 0.5238], ["C", "2i", 0.1633, 0.1888, 0.8673], ["C", "2i", 0.1858, 0.9525, 0.8043], ["C", "2i", 0.2173, 0.6398, 0.6318], ["C", "2i", 0.2231, 0.9111, 0.4096], ["C", "2i", 0.2556, 0.0852, 0.9797], ["C", "2i", 0.2777, 0.8505, 0.9167], ["C", "2i", 0.3112, 0.9163, 1.0058], ["C", "2i", 0.3816, 0.6303, 0.6222], ["C", "2i", 0.3864, 0.9017, 0.4018], ["C", "2i", 0.4658, 0.7606, 0.5076], ["S", "2i", 0.1434, 0.4957, 0.3321], ["S", "2i", 0.3201, 0.3933, 0.0599]], "relaxed_in": "r²SCAN+rVV10", "starting_structure": "a measured one from the Crystallography Open Database"}, "values": {"filled_shells": {"N 2p": {"electrons_per_atom": 3.7, "centre_eV": -3.76, "lower_mark_eV": -7.6, "upper_mark_eV": -0.7}, "H 1s": {"electrons_per_atom": 0.7, "centre_eV": -5.67, "lower_mark_eV": -9.7, "upper_mark_eV": -2.8}, "Sn 5s": {"electrons_per_atom": 1.1, "centre_eV": -7.08, "lower_mark_eV": -11.8, "upper_mark_eV": -3.2}, "Sn 5p": {"electrons_per_atom": 1.5, "centre_eV": -3.51, "lower_mark_eV": -8.2, "upper_mark_eV": -1.2}, "C 2p": {"electrons_per_atom": 2.9, "centre_eV": -4.33, "lower_mark_eV": -9.2, "upper_mark_eV": -0.9}, "S 3p": {"electrons_per_atom": 3.4, "centre_eV": -3.35, "lower_mark_eV": -7.3, "upper_mark_eV": -0.2}}, "shares_within_0.3_eV_of_the_valence_band_top_percent": {"S 3p": 53, "N 2p": 31, "C 2p": 11, "H 1s": 1, "the rest": 4}, "shares_within_0.3_eV_of_the_conduction_band_bottom_percent": {"S 3p": 45, "N 2p": 44, "C 2p": 4, "the rest": 7}, "shares_of_the_highest_filled_state_percent": {"S 3p": 52, "N 2p": 27, "C 2p": 15, "H 1s": 1, "the rest": 5}, "shares_of_the_lowest_empty_state_percent": {"S 3p": 45, "N 2p": 43, "C 2p": 4, "H 1s": 1, "the rest": 7}}, "ground_state": {"method": "r²SCAN+rVV10", "program": "our DFT code", "energy_above_hull_meV_per_atom": 313, "magnetic_order": "none"}, "run_times": {"this_property": ["Our DFT code, r²SCAN+rVV10 single point with density of states (54 atoms, 36 k-points, 7×7×7 k-mesh for the density of states): 2.0 min on 16 vCPUs (AMD EPYC)."]}}